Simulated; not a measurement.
{"formula": "Ba2WO3F4", "space_group": "Cc", "property": "point defect", "of": {"defect": "Nb on W's site"}, "method": {"name": "r²SCAN supercell at one k-point, searched from several starting structures in PBEsol, corrected for its size, and set against HSE06's band edges", "program": "VASP 6.6.1, with our DFT code for the band edges and the permittivity, and pydefect 0.10.1 for the correction", "known_error": "Twenty-four acceptors' levels were 0.26 eV from measured ones on average, and mostly too deep; formation energies were 0.5 eV off for Schottky and Frenkel pairs, nearly all in halides, and a like calculation of neutral oxygen vacancies was 0.8 eV off."}, "notes": ["Charges from +1 to −1 were calculated, in a supercell of 80 atoms whose images lie 11.5 Å apart. There, at one mean-value k-point, away from Γ, VASP relaxed ten defect structures with PBEsol, and then, with r²SCAN, the best at each charge that the defect held. A relaxation stops, often at its first step in the second functional, once it is predicted to gain under 4 meV more in the first or 8 meV in the second, and that gain is counted. One that runs out of steps may have up to 50 meV left. The size correction (after Kumagai and Oba) uses a static permittivity of 10.4 to 19.5 by axis.", "The band edges are HSE06's, by our DFT code, 5.3 eV apart. Aligned by the mean electrostatic potential, HSE06's valence-band top lies 0.73 eV below r²SCAN's, and its conduction-band bottom 0.43 eV above r²SCAN's, whose gap is 4.13 eV with the supercell's settings. These values leave out spin–orbit coupling, which narrows the ground state's gap by 0.11 eV. Unless it is said below, a deep level stays put while those edges move, so its depth changes by that edge's shift.", "Only the nearest neighbours are listed, so longer bonds may be left out.", "The remaining notes are on the crystal's structure and ground state.", "In a wide-gap oxide of Ti, V, Nb, Ta, Mo or W, the gap in r²SCAN is typically 0 to 15% below the measured edge of absorption, by our tests.", "With spin–orbit coupling a gap in r²SCAN is usually too narrow, so it needn't be nearer the real one than the gap without."], "caution": "Some of these results are doubtful; see the notes after them.", "structure": {"cell": {"a": 11.481, "b": 9.438, "c": 7.186, "beta": 126.06}, "sites": [["Ba", "4a", 0, 0.1181, 0], ["Ba", "4a", 0.2076, 0.3246, 0.6716], ["W", "4a", 0.3827, 0.031, 0.5483], ["O", "4a", 0.0583, 0.4077, 0.1783], ["O", "4a", 0.2833, 0.1835, 0.3929], ["O", "4a", 0.3674, 0.0607, 0.7919], ["F", "4a", 0.0022, 0.1507, 0.3785], ["F", "4a", 0.1886, 0.0834, 0.893], ["F", "4a", 0.32, 0.4628, 0.0567], ["F", "4a", 0.4619, 0.1664, 0.1905]], "relaxed_in": "r²SCAN", "starting_structure": "a calculated one from the Materials Project"}, "values": {"stable_charges": null, "transition_levels": null}, "ground_state": {"method": "r²SCAN", "program": "our DFT code", "energy_above_hull_meV_per_atom": 0, "magnetic_order": "none"}, "notes_on_the_results": {"notes": ["The defect's levels aren't settled, since at a charge of +1 a run didn't finish or didn't settle.", "The study goes on without counting those runs of the defect, so none of the numbers below is settled. As the Fermi level rises through the gap, the defect's charge goes from 0 to −1. (0/−1) lies 1.57 eV above the valence-band top and 3.73 eV below the conduction-band bottom. But one of the defect's orbitals is on the border between those that move with their band edge and those that don't, which leaves its donor level (between 4.61 and 5.29 eV below the conduction-band bottom) unsettled. A missing state could only deepen the acceptor level.", "At a charge of −1, it has 4 O at 1.82 to 2.05 Å and 2 F at 2.16 to 2.21 Å, where W had 4 O at 1.75 to 1.95 Å and 2 F at 2.06 to 2.11 Å. At a charge of 0, with one unpaired electron and 63% of the atoms' spin on one O, it has 4 O at 1.83 to 2.03 Å and 2 F at 2.09 Å, where W had 4 O at 1.75 to 1.95 Å and 2 F at 2.06 to 2.11 Å.", "Formation energy, not settled: 1.25 eV with the Fermi level in mid-gap (2.33 eV at the valence-band top and −1.40 eV at the conduction-band bottom), under the conditions of growth that favour the defect most, with chemical potentials, counted from the elements at 0 K, of −7.36 eV for Nb and −6.17 eV for W, in equilibrium with O₂ gas at 1000 K and 1 bar, solid BaF₂ from the Materials Project and solid Nb₂O₅ from the Materials Project. Where the energy is below zero, the defect would form until it had moved the Fermi level.", "At a charge of 0 the defect can capture an electron from the conduction-band bottom, which frees 3.73 eV. Its luminescence isn't settled, since its levels aren't, so these numbers are only for information. The atoms then move, by 3.9 amu^½ Å in mass-weighted distance, and give 1.62 eV to phonons, so the emission peaks at 2.11 eV. Of that relaxation, 0.49 eV is the correction for the cell's size, mostly for the ions' polarisation beyond it. The motion and its forces are only those within the cell. By the forces that set off that motion, the phonons' mean energy is 57 meV, and so the Huang–Rhys factor is 29. That makes the band 0.71 eV wide at half its height in the cold, and 0.80 eV at 300 K. The two states' parabolas cross 0.69 eV up, which is the classical barrier to capture without light. Any error in HSE06's gap passes into these energies.", "At a charge of +1 at least one starting structure didn't settle, or rearranged the whole cell, and is left out. Where Nb has a partly filled d or f shell, its levels are less sure, since r²SCAN misplaces such a shell."]}, "run_times": {"this_property": ["Our DFT code, r²SCAN single point (20 atoms, 32 k-points): 19 s on 4 vCPUs (Intel Xeon).", "Our DFT code, HSE06 single point with band energies (20 atoms, 18 k-points, bands at 2 k-points): 53 s on 16 vCPUs (AMD EPYC).", "Our DFT code, r²SCAN single point with band energies (20 atoms, 60 k-points, bands at 4 k-points): 28 s on 4 vCPUs (Intel Xeon).", "Our DFT code, r²SCAN DFPT Γ-point phonons, permittivity and Born charges with their ground state (20 atoms, 32 k-points, further k-points of its own for the field's response): 57 s on 16 vCPUs (AMD EPYC).", "pydefect, finite-size charge corrections, 10 runs: 2 s each on 4 vCPUs (AMD EPYC), summing to 20 s.", "Its runs, timed or not, include those on the perfect crystal, and any on an element, but not those behind its hull of competing phases."]}}